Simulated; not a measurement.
{"material": "amorphous SiO₂/largely crystalline HfO₂ with an oxide layer of 50% Lu and 50% P", "family": "dipole layers between amorphous silica and largely crystalline hafnia", "design": {"dopant": "P", "codopant": "Lu", "share": 50}, "added_cations_1e14_per_cm2": {"Lu": 3.63, "P": 3.63}, "method": "Learned potentials made this structure. NEP89 quenched the two films, and PET-MAD relaxed them, and then, with every mass set to 25 u, melted the middle of the stack at 5000 K, held it at 3200 K for 4.5 ps, cooled it to 1400 K in 9 ps and then to 100 K, and relaxed it. r²SCAN at 500 eV (PAW, Γ point, dipole correction) then relaxed it for up to 12 steps, towards 0.12 eV/Å. Atoms tagged 0 stayed where the potentials put them, and those tagged 2 moved as one body. The undoped stacks' and crystalline oxides' values were calculated beforehand in the DFT code, with the same PAW files. A threshold shift is the vacuum step of a blank, which is the same stack with a layer of HfO₂, less this stack's. In trials with P alone, no chain of bonds joined the silica to the hafnia in 3 of 16 cells. The shift of such a cell is that of two separate faces with the oxide between them, and not of a bonded gate stack.", "check_against_measurements": "This method missed its check: for six elements, differences between mean shifts were 0.32 V off, where 0.25 was allowed and predicting no change gives 0.44. That supports a large change's direction, and not its size. The other quantities are unchecked. No measured shift was compared for Lu. No measured shift was compared for P.", "limits": "There is no silicon channel, gate metal or fixed charge, and the layer was put at the interface by hand. The potentials have no explicit long-range electrostatics. PET-MAD's energies favour large dipoles more than r²SCAN's do, so it probably exaggerates differences between layers. The slab's free faces can set its gap. The melt's height is fixed by an assumed volume for each oxide, which the added thickness mostly repeats.", "note": "This is one small glass. Its step scatters from glass to glass by 0.6 to 1.2 V, depending on the layer, so only the mean of many is a prediction. A state's shares are as the DFT code divides it among the atoms, and another division would give other shares.", "zero_of_the_shifts": "The blank only adds HfO₂ to HfO₂, which should shift nothing, yet its vacuum step lies 0.26 ± 0.05 V from that of the stack with no layer, for an unknown cause. So the zero of these shifts is unsure by about that much, and those from the blank were mostly more negative than the measured ones.", "threshold_shift_of_all_cells_V": {"mean": -0.295, "standard_error": 0.094, "cells": 126, "mean_from_the_stack_with_no_layer": -0.034}, "r2SCAN": {"vacuum_step_hafnia_less_silica_eV": -2.142, "slab_gap_eV": 4.293, "highest_filled_state_shares": {"Si": 0.04, "O": 0.91, "Hf": 0.0, "Lu": 0.05, "P": 0.0}, "lowest_empty_state_shares": {"Si": 0.0, "O": 0.4, "Hf": 0.59, "Lu": 0.0, "P": 0.0}, "threshold_shift_V": 0.448, "largest_force_left_eV_per_angstrom": 0.076, "dopants": {"Lu": {"effective_coordination_number": 4.66, "oxygen_bond_angstrom": 2.173, "share_of_its_oxygens_on_Si": 0.3, "share_of_its_oxygens_on_Hf": 0.45}, "P": {"effective_coordination_number": 3.94, "oxygen_bond_angstrom": 1.543, "share_of_its_oxygens_on_Si": 0.19, "share_of_its_oxygens_on_Hf": 0.44}}, "Si_O_Si_bridges": 44, "oxygens_on_one_Si": 8, "O_O_bonds": 0}, "structure_from_the_learned_potentials": {"cell_angstrom": [10.5, 10.5, 30.0], "elements": "Si O O O O O Si O O O O O Si Si O Si O O O Si O O O Si O Si Si Si O O Si Si O Si Si Si O O O Si Si O Si O O Si O O O O O Si O Si O O O O Si O Si O Si O O O O O O O O O O O O O O O Hf Hf O O O O O Hf Hf Hf Hf O O O O O O O Hf O Hf Hf O Hf O Hf Hf O O O O O Hf O O O O O O Hf O O O Hf O O Hf Hf O Hf O O Hf O Hf Hf O Hf O O O O O O Hf Hf O Lu Lu P O O P Lu O O O O O P P O O O O O O Lu O O", "tags": "110111110011111110000100100001110110001000001000001010101010001011100111111222121221212111212211212222212221112112122112121111122212212211122211111111111111111111111111", "positions_angstrom": [[6.812, 2.331, 14.542], [9.449, 6.912, 11.441], [5.498, 1.942, 7.897], [4.954, 7.673, 11.764], [5.282, 3.098, 14.453], [3.418, 8.147, 9.741], [2.47, 6.876, 9.505], [2.039, 3.52, 11.035], [8.62, 5.064, 6.798], [3.021, 6.167, 8.104], [0.008, 2.806, 12.696], [3.085, 4.29, 13.221], [4.69, 8.68, 10.549], [3.848, 2.928, 13.692], [4.628, 5.035, 11.485], [6.408, 7.242, 14.924], [6.98, 6.087, 11.356], [2.45, 4.68, 5.894], [6.457, 4.384, 8.126], [3.416, 8.642, 6.358], [3.221, 0.674, 7.537], [8.41, 5.823, 9.238], [1.993, 8.897, 7.154], [6.089, 3.212, 7.075], [9.672, 5.212, 13.744], [8.752, 9.887, 7.42], [2.376, 6.126, 6.589], [6.188, 8.374, 7.909], [5.011, 3.895, 6.072], [3.828, 1.663, 9.987], [3.009, 4.706, 11.622], [3.502, 0.971, 11.397], [9.232, 0.253, 6.12], [8.491, 5.789, 10.844], [9.256, 3.881, 12.954], [0.744, 7.982, 7.681], [3.233, 3.182, 7.89], [9.786, 8.64, 7.592], [1.008, 7.495, 9.2], [7.53, 5.58, 7.913], [8.826, 3.444, 6.699], [0.48, 1.343, 7.737], [0.002, 1.269, 6.178], [3.533, 9.895, 5.328], [2.369, 6.001, 10.873], [3.462, 3.5, 6.291], [7.404, 2.807, 6.227], [4.726, 8.61, 7.292], [8.807, 0.345, 8.739], [3.287, 2.171, 5.384], [5.841, 6.347, 13.691], [3.953, 1.818, 8.439], [7.983, 3.102, 13.717], [2.821, 0.724, 5.931], [1.9, 1.029, 11.706], [9.991, 2.781, 5.771], [4.205, 1.906, 12.504], [9.069, 2.975, 8.241], [5.589, 6.23, 12.08], [6.768, 6.92, 7.491], [9.789, 1.638, 8.798], [0.836, 6.633, 6.751], [0.936, 2.352, 11.438], [7.237, 9.408, 7.245], [4.244, 10.049, 11.303], [10.446, 1.933, 10.232], [6.887, 2.203, 16.126], [3.229, 7.18, 5.677], [1.272, 0.677, 5.417], [8.821, 4.29, 11.423], [8.013, 6.996, 15.046], [5.96, 8.697, 9.513], [9.204, 7.0, 18.968], [8.981, 5.244, 20.902], [8.95, 1.421, 20.996], [10.11, 5.284, 24.623], [2.053, 5.29, 24.662], [7.621, 3.542, 22.854], [2.559, 2.045, 19.213], [0.905, 0.035, 24.243], [8.443, 8.631, 17.23], [10.148, 3.534, 22.665], [2.054, 8.784, 24.662], [8.216, 5.166, 17.363], [4.855, 5.296, 24.604], [0.23, 10.469, 20.583], [3.486, 8.789, 23.128], [10.381, 3.579, 20.546], [5.099, 3.672, 20.499], [3.778, 8.854, 20.933], [4.856, 1.796, 24.606], [1.137, 8.683, 20.804], [10.147, 7.036, 22.666], [4.896, 7.041, 22.645], [0.983, 1.882, 20.708], [7.504, 0.655, 19.013], [8.738, 5.292, 23.15], [3.813, 6.864, 19.117], [8.738, 1.792, 23.15], [0.906, 7.037, 24.244], [7.623, 7.044, 22.854], [6.146, 0.044, 24.237], [4.855, 8.794, 24.602], [2.445, 5.3, 19.498], [0.907, 3.536, 24.245], [2.367, 0.036, 22.844], [4.895, 3.539, 22.649], [1.191, 3.669, 18.967], [1.38, 8.805, 17.246], [3.683, 5.188, 21.068], [6.148, 3.543, 24.237], [4.282, 9.349, 18.441], [6.746, 7.153, 19.083], [7.295, 5.294, 24.667], [3.738, 1.866, 20.965], [2.37, 3.539, 22.847], [10.11, 8.792, 24.622], [9.084, 6.756, 16.828], [2.714, 7.638, 15.535], [2.057, 1.786, 24.662], [8.563, 3.077, 19.394], [6.148, 7.044, 24.234], [6.193, 5.382, 20.825], [0.601, 6.481, 16.474], [5.263, 7.217, 20.476], [2.51, 8.573, 19.213], [6.318, 9.15, 20.433], [3.487, 1.789, 23.13], [7.298, 1.795, 24.672], [7.62, 0.046, 22.856], [7.633, 5.309, 19.273], [7.295, 8.795, 24.668], [3.486, 5.291, 23.13], [4.894, 0.04, 20.241], [2.367, 7.039, 22.843], [8.738, 8.795, 23.148], [9.059, 8.744, 20.975], [0.998, 5.247, 20.955], [3.733, 3.798, 18.931], [4.894, 0.042, 22.649], [10.115, 1.786, 24.618], [10.146, 0.032, 22.663], [10.418, 7.008, 20.582], [8.025, 8.893, 19.221], [1.316, 6.901, 19.062], [9.999, 10.132, 16.693], [9.478, 7.311, 13.422], [2.514, 1.311, 15.868], [0.236, 8.427, 15.083], [1.058, 0.938, 15.996], [1.307, 7.795, 16.045], [4.373, 8.822, 16.401], [3.498, 0.166, 15.689], [8.106, 9.159, 13.138], [2.019, 0.092, 19.307], [6.215, 3.924, 18.764], [2.696, 2.274, 14.65], [7.454, 9.975, 14.226], [7.839, 1.798, 19.953], [6.269, 8.998, 14.788], [9.822, 10.14, 18.86], [5.531, 7.078, 16.221], [2.937, 2.191, 17.072], [6.684, 0.788, 13.823], [6.547, 2.076, 20.753], [5.252, 2.792, 17.303], [8.446, 10.414, 15.276], [4.702, 1.394, 18.763]]}, "structure_after_r2SCAN": {"cell_angstrom": [10.5, 10.5, 30.0], "elements": "Si O O O O O Si O O O O O Si Si O Si O O O Si O O O Si O Si Si Si O O Si Si O Si Si Si O O O Si Si O Si O O Si O O O O O Si O Si O O O O Si O Si O Si O O O O O O O O O O O O O O O Hf Hf O O O O O Hf Hf Hf Hf O O O O O O O Hf O Hf Hf O Hf O Hf Hf O O O O O Hf O O O O O O Hf O O O Hf O O Hf Hf O Hf O O Hf O Hf Hf O Hf O O O O O O Hf Hf O Lu Lu P O O P Lu O O O O O P P O O O O O O Lu O O", "tags": "110111110011111110000100100001110110001000001000001010101010001011100111111222121221212111212211212222212221112112122112121111122212212211122211111111111111111111111111", "positions_angstrom": [[6.947, 2.121, 14.49], [9.565, 6.74, 11.42], [5.498, 1.942, 7.897], [5.065, 7.582, 11.78], [5.415, 2.868, 14.422], [3.447, 8.051, 9.808], [2.469, 6.817, 9.522], [2.104, 3.411, 11.056], [8.62, 5.064, 6.798], [3.021, 6.167, 8.104], [0.091, 2.658, 12.702], [3.189, 4.136, 13.233], [4.741, 8.584, 10.572], [3.951, 2.769, 13.701], [4.678, 4.953, 11.48], [6.585, 7.029, 14.908], [7.061, 5.952, 11.373], [2.45, 4.68, 5.894], [6.457, 4.384, 8.126], [3.416, 8.642, 6.358], [3.221, 0.674, 7.537], [8.43, 5.774, 9.234], [1.993, 8.897, 7.154], [6.089, 3.212, 7.075], [9.811, 5.039, 13.743], [8.752, 9.887, 7.42], [2.376, 6.126, 6.589], [6.188, 8.374, 7.909], [5.011, 3.895, 6.072], [3.865, 1.592, 9.98], [3.072, 4.599, 11.633], [3.545, 0.866, 11.371], [9.232, 0.253, 6.12], [8.558, 5.656, 10.831], [9.348, 3.732, 12.933], [0.744, 7.982, 7.681], [3.233, 3.182, 7.89], [9.786, 8.64, 7.592], [1.025, 7.481, 9.205], [7.53, 5.58, 7.913], [8.826, 3.444, 6.699], [0.48, 1.343, 7.737], [0.002, 1.269, 6.178], [3.533, 9.895, 5.328], [2.401, 5.884, 10.867], [3.462, 3.5, 6.291], [7.404, 2.807, 6.227], [4.726, 8.61, 7.292], [8.807, 0.345, 8.739], [3.287, 2.171, 5.384], [5.923, 6.187, 13.69], [3.953, 1.818, 8.439], [8.079, 2.95, 13.683], [2.821, 0.724, 5.931], [1.94, 0.905, 11.666], [9.991, 2.781, 5.771], [4.258, 1.769, 12.491], [9.069, 2.975, 8.241], [5.666, 6.121, 12.079], [6.768, 6.92, 7.491], [9.789, 1.638, 8.798], [0.836, 6.633, 6.751], [0.996, 2.24, 11.423], [7.237, 9.408, 7.245], [4.291, 9.952, 11.311], [10.479, 1.894, 10.223], [7.058, 1.939, 16.063], [3.229, 7.18, 5.677], [1.272, 0.677, 5.417], [8.901, 4.161, 11.41], [8.175, 6.731, 15.005], [5.986, 8.645, 9.517], [9.479, 6.51, 18.909], [9.257, 4.742, 20.872], [9.216, 0.89, 20.976], [10.394, 4.754, 24.618], [2.336, 4.76, 24.657], [7.905, 3.012, 22.849], [2.804, 1.528, 19.232], [1.188, -0.496, 24.238], [8.697, 8.188, 17.21], [10.431, 3.004, 22.661], [2.338, 8.253, 24.657], [8.398, 4.736, 17.302], [5.138, 4.766, 24.599], [0.513, 9.95, 20.587], [3.769, 8.258, 23.123], [10.649, 3.068, 20.543], [5.375, 3.16, 20.502], [4.059, 8.342, 20.928], [5.14, 1.265, 24.601], [1.409, 8.149, 20.803], [10.43, 6.506, 22.661], [5.179, 6.51, 22.641], [1.256, 1.376, 20.73], [7.801, 0.164, 18.958], [9.022, 4.762, 23.145], [4.087, 6.35, 19.157], [9.021, 1.262, 23.145], [1.189, 6.506, 24.24], [7.907, 6.514, 22.85], [6.43, -0.486, 24.233], [5.138, 8.263, 24.597], [2.71, 4.787, 19.513], [1.19, 3.005, 24.24], [2.65, -0.494, 22.839], [5.178, 3.009, 22.644], [1.442, 3.157, 18.976], [1.698, 8.375, 17.239], [3.95, 4.644, 21.075], [6.431, 3.013, 24.232], [4.507, 8.866, 18.421], [7.026, 6.657, 19.093], [7.578, 4.763, 24.662], [4.021, 1.344, 20.963], [2.653, 3.009, 22.842], [10.394, 8.262, 24.617], [9.281, 6.307, 16.753], [2.91, 7.256, 15.418], [2.34, 1.255, 24.657], [8.838, 2.57, 19.386], [6.431, 6.513, 24.23], [6.469, 4.874, 20.807], [0.813, 6.105, 16.407], [5.549, 6.725, 20.474], [2.772, 8.051, 19.215], [6.594, 8.671, 20.399], [3.77, 1.258, 23.125], [7.581, 1.265, 24.667], [7.903, -0.485, 22.851], [7.891, 4.807, 19.243], [7.578, 8.265, 24.663], [3.769, 4.761, 23.125], [5.154, -0.466, 20.224], [2.65, 6.509, 22.838], [9.021, 8.264, 23.144], [9.33, 8.214, 20.967], [1.267, 4.736, 20.957], [3.994, 3.286, 18.946], [5.178, -0.488, 22.644], [10.398, 1.255, 24.614], [10.429, -0.498, 22.658], [10.674, 6.492, 20.549], [8.305, 8.396, 19.205], [1.579, 6.379, 19.031], [10.208, 9.727, 16.672], [9.652, 7.143, 13.392], [2.694, 0.998, 15.815], [0.457, 8.131, 15.112], [1.255, 0.564, 15.939], [1.532, 7.412, 16.009], [4.484, 8.531, 16.338], [3.699, -0.11, 15.531], [8.317, 8.967, 13.148], [2.292, -0.421, 19.344], [6.485, 3.404, 18.77], [2.839, 2.094, 14.704], [7.636, 9.755, 14.238], [8.116, 1.286, 19.926], [6.447, 8.773, 14.758], [10.114, 9.638, 18.862], [5.746, 6.864, 16.232], [3.128, 1.746, 17.098], [6.895, 0.567, 13.79], [6.822, 1.546, 20.729], [5.436, 2.335, 17.312], [8.596, 10.14, 15.34], [4.948, 0.884, 18.742]]}, "run_times": ["melt and quench of 2 cells with the learned potential PET-MAD, 64 runs (168 atoms): 2,691 to 5,800 s each on 4 vCPUs (AMD EPYC, Intel Xeon).", "r²SCAN relaxation, 128 runs (168 atoms): 142 to 1,393 s each on 16 vCPUs (AMD EPYC, Intel Xeon).", "HSE06 single point, 4 runs (168 atoms): 432 to 876 s each on 16 vCPUs (AMD EPYC, Intel Xeon)."]}